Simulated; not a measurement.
{"formula": "K3Sc2UTe6", "space_group": "C2/m", "property": "refractive index and optical absorption", "method": {"name": "r²SCAN+rVV10 by independent particles, moved to HSE06's gap, without excitons, local fields, phonons or spin–orbit coupling", "program": "dft", "known_error": "We have no test on magnets, and in our tests on 54 other crystals with direct gaps over 1.2 eV, it missed the refractive index measured below the gap by 3% on average."}, "notes": ["Spin–orbit coupling, which is left out, splits a partly filled f shell, and may change the gap and this spectrum markedly.", "The onsets share the error of HSE06's gap. We have no test on such magnets, and in our tests on four magnetic dioxides of actinides HSE06 missed the measured gap by 0.3 eV on average.", "The remaining notes are on the crystal's structure and ground state.", "A partly filled 5f shell has several states in r²SCAN, and a calculation can end in one that is up to 0.1 eV per atom above the lowest, with another gap and another ranking of the magnetic orders.", "The ground state's moments on uranium are the spins alone, without the orbital moments that spin–orbit coupling brings. The real moments on uranium, and their order, may be quite different, or they may vanish.", "r²SCAN+rVV10 can choose the wrong magnetic order, or give one to a crystal that really has none."], "caution": "Some of these results are doubtful; see the notes after them.", "structure": {"cell": {"a": 7.598, "b": 13.161, "c": 8.477, "beta": 107.46}, "sites": [["K", "2a", 0, 0, 0], ["K", "4g", 0, 0.3391, 0], ["Sc", "4h", 0, 0.1675, 0.5], ["U", "2d", 0, 0.5, 0.5], ["Te", "4i", 0.2169, 0, 0.7045], ["Te", "8j", 0.2448, 0.3244, 0.7067]], "relaxed_in": "r²SCAN+rVV10", "starting_structure": "a calculated one from the Alexandria database"}, "values": {"refractive_index_at_long_wavelengths": 2.6, "electronic_permittivity": 6.77, "refractive_index_at_589_nm": 2.6, "refractive_index_at_589_nm_by_polarisation": {"perpendicular to the ab plane": 2.48, "at 19° from b": 2.64, "at 19° from a": 2.69}, "birefringence_at_long_wavelengths": 0.324, "birefringence_at_589_nm": 0.206, "abbe_number": null, "onset_of_direct_absorption_at_1_per_μm_eV": 1.32, "onset_above_band_gap_eV": 0.03, "onset_of_direct_absorption_at_10_per_μm_eV": 1.49, "direct_absorption_at_589_nm_per_μm": 2.2, "efficiency_of_an_ideal_solar_cell_0.5_μm_thick_by_direct_absorption_percent": 27.3}, "ground_state": {"method": "r²SCAN+rVV10", "program": "dft", "energy_above_hull_meV_per_atom": 10, "magnetic_order": "antiferromagnetic"}, "notes_on_the_results": {"notes": ["Every transition is moved up by 0.95 eV, which makes the least direct gap 1.30 eV, as in HSE06. That is also its band gap, to within 0.02 eV.", "The transition across r²SCAN+rVV10's least direct gap is weak: its Kane energy 2|p|²/m is 0.07 eV, as a mean over polarisations. Several states lie at each end, and the Kane energy is summed over those at one end. The first transition at that point whose mean Kane energy is 1 eV or more lies 1.92 eV higher.", "The polarisations' onsets lie close together: their spread, from where one reaches 1 per μm to where all do, is 0.06 eV.", "Up to 8 eV, the mean ε₂, smoothed by 0.1 eV, has peaks of 3.3 at 1.5 eV, 9.4 at 3.4 eV, 7.2 at 4.8 eV and 7.7 at 7.4 eV.", "Light of 589 nm lies above the direct gap, so the index there is the real part of a complex one, which we haven't tested and which can change fast with the wavelength. The mean index rises by 0.3516 from 656 to 486 nm, for an Abbe number of 4.6, which doesn't count, since the crystal absorbs at or near those wavelengths.", "Sunlight (AM1.5G) offers 36.3 mA/cm² above the band gap of 1.28 eV, of which a film 500 nm thick on a mirror, with no reflection at its front, absorbs 30.2. With only the radiative loss of a perfect absorber with that gap, a film's efficiency would be 27.3%. That is as uncertain as the absorption near the edge.", "The shift exceeds the gap that it corrects, so the strength of the absorption near the edge is uncertain. Where that absorption is strong, the index is uncertain too, even at long wavelengths. In a magnet one shift for all transitions is crude, and those within an ion's own shell, which colour many such crystals, are missing. With uranium, spin–orbit coupling could lower the edge by anything from almost nothing to about 1.2 eV, and no value from this spectrum is corrected for that. If p, d or f levels of uranium and Te form a band edge, spin–orbit coupling mixes them, which can brighten a weak or forbidden transition, though not one that parity forbids. r²SCAN+rVV10 misplaces the f levels of uranium, so the transitions from or to them are unreliable.", "The remaining notes are on the crystal's structure and ground state.", "The ground state's band edges weren't searched for again with spin–orbit coupling, so its gap with that may be too wide.", "In r²SCAN+rVV10, a gap as narrow as this crystal's is often half the real one, or less."]}, "run_times": {"this_property": ["HSE06 single point with band energies, with its SCF unconverged, 2 runs (24 atoms, 12 k-points, bands at 7 k-points, spin-polarised): 4.2 to 6.0 min each on 32 vCPUs (Intel Xeon).", "PBEsol+U single point, 2 runs (24 atoms, 4 k-points, spin-polarised): 81 s to 2.9 min each on 4 vCPUs (Intel Xeon).", "PBEsol+U single point (24 atoms, 4 k-points, spin-polarised): 4.4 min on 16 vCPUs (Intel Xeon).", "PBEsol+U search for the lowest filling of the orbitals (24 atoms, 4 k-points, spin-polarised, light settings): 16 min on 4 vCPUs (Intel Xeon).", "HSE06 single point with band energies (24 atoms, 12 k-points, bands at 7 k-points, spin-polarised): 28 min on 32 vCPUs (Intel Xeon).", "r²SCAN+rVV10 single point with independent-particle optics, with its SCF unconverged, 3 runs (24 atoms, 64 k-points, spin-polarised): from 10 min (1 k-point for the optics, 76 empty bands) to 21 min (182 empty bands) on 16 vCPUs (Intel Xeon), summing to 52 min.", "r²SCAN+rVV10 single point with independent-particle optics, 2 runs (24 atoms, 64 k-points, spin-polarised): 24 min (1 k-point for the optics, 76 empty bands) and 2.1 h (182 empty bands, k·p interpolation between the k-points) on 32 vCPUs.", "Together these used 115 vCPU-hours."]}}